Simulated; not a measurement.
{"formula": "C7H8N2O3S", "space_group": "P-1", "property": "spin–orbit splittings at the band edges", "method": {"name": "r²SCAN with spin–orbit coupling", "program": "dft", "known_error": "In our tests on 11 semiconductors with no atom heavier than tellurium, r²SCAN's split-off energies were typically 5% under the measured ones (in Carrier and Wei, arXiv:cond-mat/0403409), while its gaps are usually too narrow, and its spin splittings have had only one test against measurement (Sakano et al., arXiv:1205.3005)."}, "notes": ["The bands, and so the gap, were made self-consistent with spin–orbit coupling, with no atom moved.", "The crystal has an inversion, which with time reversal keeps every level twofold, so no band's spins are split.", "Coordinates of k are in the reciprocal axes of the conventional cell.", "The remaining notes are on the crystal's structure and ground state.", "In a crystal of molecules, the gap in r²SCAN+rVV10 was typically 35 to 45% narrower than by G₀W₀ in our tests."], "values": {"r²SCAN_gap_without_the_coupling_eV": 2.54, "r²SCAN_gap_with_the_coupling_eV": 2.54, "valence_top_at": "zone-boundary point k = (0.5, −0.5, 0)", "conduction_bottom_at": "near k = (0.02, −0.25, 0.08)", "valence_spin_splitting_meV": 0, "valence_spin_splitting_coefficient_α_eV_Å": 0, "conduction_spin_splitting_meV": 0, "conduction_spin_splitting_coefficient_α_eV_Å": 0}, "structure": {"cell": {"a": 3.962, "b": 9.544, "c": 10.401, "alpha": 90.64, "beta": 93.66, "gamma": 91.54}, "sites": [["C", "2i", 0.0308, 0.2295, 0.4205], ["C", "2i", 0.1762, 0.8972, 0.628], ["C", "2i", 0.1885, 0.5767, 0.6948], ["C", "2i", 0.3158, 0.1975, 0.9661], ["C", "2i", 0.3633, 0.3513, 0.7817], ["C", "2i", 0.3594, 0.4441, 0.6855], ["C", "2i", 0.4787, 0.791, 0.2277], ["H", "2i", 0.0113, 0.9867, 0.6334], ["H", "2i", 0.1155, 0.2194, 0.5214], ["H", "2i", 0.1221, 0.2068, 0.1402], ["H", "2i", 0.2488, 0.249, 0.3642], ["H", "2i", 0.2927, 0.8812, 0.7244], ["H", "2i", 0.3218, 0.0462, 0.1012], ["H", "2i", 0.3735, 0.923, 0.5633], ["H", "2i", 0.4768, 0.4167, 0.5976], ["O", "2i", 0.0726, 0.6209, 0.7936], ["O", "2i", 0.1649, 0.6432, 0.5825], ["O", "2i", 0.3321, 0.8271, 0.3217], ["N", "2i", 0.2427, 0.1458, 0.0778], ["N", "2i", 0.4794, 0.1295, 0.8793], ["S", "2i", 0.1892, 0.3704, 0.9282]], "relaxed_in": "r²SCAN+rVV10", "starting_structure": "a measured one from the Crystallography Open Database"}, "ground_state": {"method": "r²SCAN+rVV10", "program": "dft", "energy_above_hull_meV_per_atom": 206, "magnetic_order": "none"}, "notes_on_the_results": {"notes": ["Without the coupling, neither edge is a threefold level that lies clear of the other bands, so no split-off energy is given."]}, "run_times": {"this_property": ["r²SCAN single point, 2 runs (42 atoms): 6 s (24 k-points) and 13 s (96 k-points) on 16 vCPUs (AMD EPYC).", "r²SCAN single point with band energies, 2 runs (42 atoms, 24 k-points): 8 s (bands at 52 k-points) and 14 s (bands at 121 k-points) on 16 vCPUs (AMD EPYC).", "r²SCAN+SOC single point with band energies (42 atoms, 24 k-points, with a search for the band edges over many further k-points): 22 s on 16 vCPUs (AMD EPYC).", "Together these used 17 vCPU-minutes."]}}